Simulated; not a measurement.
{"formula": "Ba3Nb5O15", "space_group": "P4/mbm", "property": "a calculation that gave no result", "of": {"calculation": "the vibrations' shifts with pressure"}, "method": {"name": "the vibrations' shifts with pressure, for the crystal as relaxed in r²SCAN", "program": "dft"}, "caution": "The crystal's structure or ground state is in some doubt; see the notes after the results.", "structure": {"cell": {"a": 12.642, "c": 3.987}, "sites": [["Ba", "2a", 0, 0, 0], ["Ba", "4g", 0.1688, 0.6688, 0], ["Nb", "2c", 0, 0.5, 0.5], ["Nb", "8j", 0.0772, 0.2132, 0.5], ["O", "2d", 0, 0.5, 0], ["O", "4h", 0.2804, 0.7804, 0.5], ["O", "8i", 0.0779, 0.2087, 0], ["O", "8j", 0.0071, 0.6565, 0.5], ["O", "8j", 0.0686, 0.86, 0.5]], "relaxed_in": "r²SCAN", "starting_structure": "a calculated one from the Materials Project"}, "ground_state": {"method": "r²SCAN", "program": "dft", "energy_above_hull_meV_per_atom": 1, "magnetic_order": "none"}, "notes_on_the_results": {"notes": ["It was stopped before it finished.", "The remaining notes are on the crystal's structure and ground state.", "The ground state's Fermi level lies about 0.5 eV above a gap of about 2.3 eV, with 2 electrons between them for every 46 atoms. A functional without exact exchange, or a high symmetry, can spread out a carrier that the real crystal traps."]}, "run_times": {"this_calculation": ["r²SCAN relaxation in a fixed cell, 5 runs (46 atoms, 144 k-points): from 33 s (1 step) to 63 s (6 steps) on 16 vCPUs (AMD EPYC), summing to 4.2 min.", "r²SCAN DFPT Γ-point phonons with their ground state (46 atoms, 144 k-points): 4.4 h on 16 vCPUs (AMD EPYC).", "r²SCAN DFPT Γ-point phonons with their ground state, unfinished (46 atoms, 144 k-points): 5.0 h on 16 vCPUs (AMD EPYC).", "Together these used 152 vCPU-hours."]}}